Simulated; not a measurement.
{"series": "B on Ga in β-Ga₂O₃", "what_changes": "the dopant's concentration, and with it the shape of its ordered array", "about": "These values are gathered from the members' own records, and the series may have further members that aren't given here. A pair of members is compared in the methods that have both. The methods disagree on it if two put it in opposite orders, each by more than any stated margin, and it's otherwise too close to tell if one is within that margin. Signs are counted likewise. A percentage is null where the mean size is within the margin. Agreement between methods doesn't show that they're right.", "quantities": [{"quantity": "free electrons for each dopant, with holes negative", "methods_and_checks": ["Plane-wave PAW calculations in VASP 6.6.1 (our patched build) of ordered supercells with the undoped lattice, on r²SCAN's structures (with rVV10 in a layered host), with no spin–orbit coupling. Our own script unfolds their bands onto the host's."], "members": [{"member": "1.67% of the Ga sites (6.3×10²⁰ cm⁻³)", "note": "It takes the site Ga 4i, beside 4 O. Another site or form lies close, and the other methods might prefer it. In r²SCAN, TASK and LAK other states lie between the host's edges, so the cell's own gap is narrower.", "r²SCAN": 0.0, "TASK": 0.0, "LAK": 0.0}, {"member": "4.17% of the Ga sites (1.6×10²¹ cm⁻³)", "note": "It takes the site Ga 4i, beside 4 O. Another site or form lies close, and the other methods might prefer it. In HSE06, r²SCAN, TASK and LAK other states lie between the host's edges, so the cell's own gap is narrower.", "HSE06": 0.0, "r²SCAN": 0.0, "TASK": 0.0, "LAK": 0.0}, {"member": "8.33% of the Ga sites (3.2×10²¹ cm⁻³)", "note": "It takes the site Ga 4i, beside 4 O. In HSE06, r²SCAN, TASK and LAK other states lie between the host's edges, so the cell's own gap is narrower.", "HSE06": 0.0, "r²SCAN": 0.0, "TASK": 0.0, "LAK": 0.0}], "agreement": {"margin": 0.15, "all methods": {"on_each_member's_sign": {"agree": 0, "disagree": 0, "too_close_to_tell": 3}, "on_each_pair's_order": {"agree": 0, "disagree": 0, "too_close_to_tell": 3}}, "TASK against r²SCAN": {"on_each_member's_sign": {"agree": 0, "disagree": 0, "too_close_to_tell": 3}, "on_each_pair's_order": {"agree": 0, "disagree": 0, "too_close_to_tell": 3}, "mean_difference": 0.0, "mean_absolute_difference_as_percent_of_the_mean_size": null, "mean_absolute_difference_in_changes_between_members_as_percent_of_their_mean_size": null}, "LAK against r²SCAN": {"on_each_member's_sign": {"agree": 0, "disagree": 0, "too_close_to_tell": 3}, "on_each_pair's_order": {"agree": 0, "disagree": 0, "too_close_to_tell": 3}, "mean_difference": 0.0, "mean_absolute_difference_as_percent_of_the_mean_size": null, "mean_absolute_difference_in_changes_between_members_as_percent_of_their_mean_size": null}, "HSE06 against r²SCAN": {"on_each_member's_sign": {"agree": 0, "disagree": 0, "too_close_to_tell": 2}, "on_each_pair's_order": {"agree": 0, "disagree": 0, "too_close_to_tell": 1}, "mean_difference": 0.0, "mean_absolute_difference_as_percent_of_the_mean_size": null, "mean_absolute_difference_in_changes_between_members_as_percent_of_their_mean_size": null}}}, {"quantity": "the gap between the cell's own filled and empty bands, at the undoped lattice, in eV", "methods_and_checks": ["Plane-wave PAW calculations in VASP 6.6.1 (our patched build) of ordered supercells with the undoped lattice, on r²SCAN's structures (with rVV10 in a layered host), with no spin–orbit coupling. Our own script unfolds their bands onto the host's. It's over the k-points that were run, and counts the dopant's own bands. It's negative where they overlap, and isn't given where the carriers are clearly free or a band is partly filled. "], "members": [{"member": "1.67% of the Ga sites (6.3×10²⁰ cm⁻³)", "note": "It takes the site Ga 4i, beside 4 O. Another site or form lies close, and the other methods might prefer it. In r²SCAN, TASK and LAK other states lie between the host's edges, so the cell's own gap is narrower.", "r²SCAN": 2.842, "TASK": 3.871, "LAK": 3.089}, {"member": "4.17% of the Ga sites (1.6×10²¹ cm⁻³)", "note": "It takes the site Ga 4i, beside 4 O. Another site or form lies close, and the other methods might prefer it. In HSE06, r²SCAN, TASK and LAK other states lie between the host's edges, so the cell's own gap is narrower.", "HSE06": 3.978, "r²SCAN": 2.849, "TASK": 3.873, "LAK": 3.083}, {"member": "8.33% of the Ga sites (3.2×10²¹ cm⁻³)", "note": "It takes the site Ga 4i, beside 4 O. In HSE06, r²SCAN, TASK and LAK other states lie between the host's edges, so the cell's own gap is narrower.", "HSE06": 4.244, "r²SCAN": 3.025, "TASK": 4.14, "LAK": 3.277}], "agreement": {"margin": 0.01, "all methods": {"on_each_member's_sign": {"agree": 3, "disagree": 0}, "on_each_pair's_order": {"agree": 2, "disagree": 0, "too_close_to_tell": 1}}, "TASK against r²SCAN": {"on_each_member's_sign": {"agree": 3, "disagree": 0}, "on_each_pair's_order": {"agree": 2, "disagree": 0, "too_close_to_tell": 1}, "mean_difference": 1.06, "mean_absolute_difference_as_percent_of_the_mean_size": 36.3, "mean_absolute_difference_in_changes_between_members_as_percent_of_their_mean_size": 49.7}, "LAK against r²SCAN": {"on_each_member's_sign": {"agree": 3, "disagree": 0}, "on_each_pair's_order": {"agree": 2, "disagree": 0, "too_close_to_tell": 1}, "mean_difference": 0.244, "mean_absolute_difference_as_percent_of_the_mean_size": 8.4, "mean_absolute_difference_in_changes_between_members_as_percent_of_their_mean_size": 9.8}, "HSE06 against r²SCAN": {"on_each_member's_sign": {"agree": 2, "disagree": 0}, "on_each_pair's_order": {"agree": 1, "disagree": 0}, "mean_difference": 1.17, "mean_absolute_difference_as_percent_of_the_mean_size": 40.0, "mean_absolute_difference_in_changes_between_members_as_percent_of_their_mean_size": 51.1}}}, {"quantity": "the change in the gap between the host's band edges, at the undoped lattice, in eV", "methods_and_checks": ["Plane-wave PAW calculations in VASP 6.6.1 (our patched build) of ordered supercells with the undoped lattice, on r²SCAN's structures (with rVV10 in a layered host), with no spin–orbit coupling. Our own script unfolds their bands onto the host's. None of these functionals has the carriers' dynamical screening, which narrows a real doped crystal's gap, and only the hybrid has part of their exchange. The gap's narrowing by carriers missed our check: for Si in β-Ga₂O₃ and Zn in GaAs, HSE06 gave only about 12% of that inferred from measurements, and the meta-GGAs about 5%. For 11 isovalent dopants in tetrahedral hosts and In₂O₃, HSE06's change of gap, with the lattice free, always had the measured sign, and a median error of 0.02 eV, or 18% (15 to 34% in the meta-GGAs). It missed our check on the differences between one host's dopants. The array's shape matters. For 147 dopants in two shapes of cell, scaled to one concentration, r²SCAN's change of gap differed by a median of 0.012 eV (28% of it), and for one in ten by over 0.04 eV, or more than its own size. The edges are the host's own, at a point 0.70 Å⁻¹ from Γ and at Γ, and each is the mean of any states that the dopant splits, at one k-point of the cell. Its own states, a split-off one or another valley may lie further into the gap."], "members": [{"member": "1.67% of the Ga sites (6.3×10²⁰ cm⁻³)", "note": "It takes the site Ga 4i, beside 4 O. Another site or form lies close, and the other methods might prefer it. In r²SCAN, TASK and LAK other states lie between the host's edges, so the cell's own gap is narrower.", "r²SCAN": 0.021, "TASK": 0.017, "LAK": 0.013}, {"member": "4.17% of the Ga sites (1.6×10²¹ cm⁻³)", "note": "It takes the site Ga 4i, beside 4 O. Another site or form lies close, and the other methods might prefer it. In HSE06, r²SCAN, TASK and LAK other states lie between the host's edges, so the cell's own gap is narrower.", "HSE06": -0.002, "r²SCAN": 0.005, "TASK": -0.007, "LAK": -0.014}, {"member": "8.33% of the Ga sites (3.2×10²¹ cm⁻³)", "note": "It takes the site Ga 4i, beside 4 O. In HSE06, r²SCAN, TASK and LAK other states lie between the host's edges, so the cell's own gap is narrower.", "HSE06": 0.158, "r²SCAN": 0.157, "TASK": 0.172, "LAK": 0.126}], "agreement": {"margin": 0.01, "all methods": {"on_each_member's_sign": {"agree": 2, "disagree": 0, "too_close_to_tell": 1}, "on_each_pair's_order": {"agree": 3, "disagree": 0}}, "TASK against r²SCAN": {"on_each_member's_sign": {"agree": 2, "disagree": 0, "too_close_to_tell": 1}, "on_each_pair's_order": {"agree": 3, "disagree": 0}, "mean_difference": -0.000333, "mean_absolute_difference_as_percent_of_the_mean_size": 16.9, "mean_absolute_difference_in_changes_between_members_as_percent_of_their_mean_size": 17.8}, "LAK against r²SCAN": {"on_each_member's_sign": {"agree": 2, "disagree": 0, "too_close_to_tell": 1}, "on_each_pair's_order": {"agree": 3, "disagree": 0}, "mean_difference": -0.0193, "mean_absolute_difference_as_percent_of_the_mean_size": 31.7, "mean_absolute_difference_in_changes_between_members_as_percent_of_their_mean_size": 15.1}, "HSE06 against r²SCAN": {"on_each_member's_sign": {"agree": 1, "disagree": 0, "too_close_to_tell": 1}, "on_each_pair's_order": {"agree": 1, "disagree": 0}, "mean_difference": -0.003, "mean_absolute_difference_as_percent_of_the_mean_size": 4.9, "mean_absolute_difference_in_changes_between_members_as_percent_of_their_mean_size": 5.3}}}, {"quantity": "the change in the gap once the lattice is free, in eV", "methods_and_checks": ["Plane-wave PAW calculations in VASP 6.6.1 (our patched build) of ordered supercells with the undoped lattice, on r²SCAN's structures (with rVV10 in a layered host), with no spin–orbit coupling. Our own script unfolds their bands onto the host's. None of these functionals has the carriers' dynamical screening, which narrows a real doped crystal's gap, and only the hybrid has part of their exchange. The gap's narrowing by carriers missed our check: for Si in β-Ga₂O₃ and Zn in GaAs, HSE06 gave only about 12% of that inferred from measurements, and the meta-GGAs about 5%. For 11 isovalent dopants in tetrahedral hosts and In₂O₃, HSE06's change of gap, with the lattice free, always had the measured sign, and a median error of 0.02 eV, or 18% (15 to 34% in the meta-GGAs). It missed our check on the differences between one host's dopants. The array's shape matters. For 147 dopants in two shapes of cell, scaled to one concentration, r²SCAN's change of gap differed by a median of 0.012 eV (28% of it), and for one in ten by over 0.04 eV, or more than its own size. The edges are the host's own, at a point 0.70 Å⁻¹ from Γ and at Γ, and each is the mean of any states that the dopant splits, at one k-point of the cell. Its own states, a split-off one or another valley may lie further into the gap. To that is added the undoped host's change of gap, in r²SCAN, under the strain that would free the doped cell."], "members": [{"member": "1.67% of the Ga sites (6.3×10²⁰ cm⁻³)", "note": "It takes the site Ga 4i, beside 4 O. Another site or form lies close, and the other methods might prefer it. In r²SCAN, TASK and LAK other states lie between the host's edges, so the cell's own gap is narrower.", "r²SCAN": 0.047, "TASK": 0.044, "LAK": 0.04}, {"member": "4.17% of the Ga sites (1.6×10²¹ cm⁻³)", "note": "It takes the site Ga 4i, beside 4 O. Another site or form lies close, and the other methods might prefer it. In HSE06, r²SCAN, TASK and LAK other states lie between the host's edges, so the cell's own gap is narrower.", "HSE06": 0.06, "r²SCAN": 0.067, "TASK": 0.055, "LAK": 0.048}, {"member": "8.33% of the Ga sites (3.2×10²¹ cm⁻³)", "note": "It takes the site Ga 4i, beside 4 O. In HSE06, r²SCAN, TASK and LAK other states lie between the host's edges, so the cell's own gap is narrower.", "HSE06": 0.256, "r²SCAN": 0.255, "TASK": 0.27, "LAK": 0.224}], "agreement": {"margin": 0.01, "all methods": {"on_each_member's_sign": {"agree": 3, "disagree": 0}, "on_each_pair's_order": {"agree": 2, "disagree": 0, "too_close_to_tell": 1}}, "TASK against r²SCAN": {"on_each_member's_sign": {"agree": 3, "disagree": 0}, "on_each_pair's_order": {"agree": 3, "disagree": 0}, "mean_difference": 0.0, "mean_absolute_difference_as_percent_of_the_mean_size": 8.1, "mean_absolute_difference_in_changes_between_members_as_percent_of_their_mean_size": 13.0}, "LAK against r²SCAN": {"on_each_member's_sign": {"agree": 3, "disagree": 0}, "on_each_pair's_order": {"agree": 2, "disagree": 0, "too_close_to_tell": 1}, "mean_difference": -0.019, "mean_absolute_difference_as_percent_of_the_mean_size": 15.4, "mean_absolute_difference_in_changes_between_members_as_percent_of_their_mean_size": 11.5}, "HSE06 against r²SCAN": {"on_each_member's_sign": {"agree": 2, "disagree": 0}, "on_each_pair's_order": {"agree": 1, "disagree": 0}, "mean_difference": -0.003, "mean_absolute_difference_as_percent_of_the_mean_size": 2.5, "mean_absolute_difference_in_changes_between_members_as_percent_of_their_mean_size": 4.3}}}, {"quantity": "the lattice's mean linear strain over the dopants' density, in Å³", "methods_and_checks": ["r²SCAN in VASP 6.6.1 (our patched build): the stress of an ordered supercell, relaxed at the undoped lattice, over the host's stiffness. Against measured lattices, for 17 dopants in Si, Ge, diamond, GaAs, GaSb and two oxides, the median error in the strain over the dopants' density was 0.25 Å³, or 9%, with every sign right, which passed our check. In those oxides, Nb's in SrTiO₃ was 1% too large, and Sn's in In₂O₃ 37% too small. It has no layered host."], "members": [{"member": "1.67% of the Ga sites (6.3×10²⁰ cm⁻³)", "note": "It takes the site Ga 4i, beside 4 O. Another site or form lies close, and the other methods might prefer it. In r²SCAN, TASK and LAK other states lie between the host's edges, so the cell's own gap is narrower.", "r²SCAN": -2.01}, {"member": "4.17% of the Ga sites (1.6×10²¹ cm⁻³)", "note": "It takes the site Ga 4i, beside 4 O. Another site or form lies close, and the other methods might prefer it. In HSE06, r²SCAN, TASK and LAK other states lie between the host's edges, so the cell's own gap is narrower.", "r²SCAN": -1.89}, {"member": "8.33% of the Ga sites (3.2×10²¹ cm⁻³)", "note": "It takes the site Ga 4i, beside 4 O. In HSE06, r²SCAN, TASK and LAK other states lie between the host's edges, so the cell's own gap is narrower.", "r²SCAN": -1.55}]}]}